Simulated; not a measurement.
{"title": "Ga(C₂H₅)₃(g) → Ga(C₂H₅)₂* + C₂H₅*, at whichever two nearby dimer atoms give the lowest path (bare Si and bare Si) on Si(001)-2×1", "sort": "dissociative adsorption", "process": "epitaxy on Si from the vapour, or its doping, pretreatment or contamination", "equation": "Ga(C₂H₅)₃(g) → Ga(C₂H₅)₂* + C₂H₅*", "surface": "Si(001)-2×1: rows of dimers, eight to a cell. It is clean. The site is whichever two nearby dimer atoms give the lowest path (Si and Si), which are bare. In the equation, * marks a group on the surface.", "molecules": ["triethylgallium"], "series": [{"series": "dissociative adsorption, as the reaction changes (crystal: Si; face: (001)-2×1; cover of the other sites: none; at whichever two nearby dimer atoms give the lowest path (bare Si and bare Si))", "what_changes": "the reaction", "here": "Ga(C₂H₅)₃(g) → Ga(C₂H₅)₂* + C₂H₅*"}, {"series": "dissociative adsorption, as the crystal changes (reaction: Ga(C₂H₅)₃(g) → Ga(C₂H₅)₂* + C₂H₅*; face: (001)-2×1; cover of the other sites: none; site: whichever two nearby dimer atoms give the lowest path)", "what_changes": "the crystal", "here": "Si, at whichever two nearby dimer atoms give the lowest path (bare Si and bare Si)"}], "method": {"slab": "The slab has 7 atomic layers, and was built at the bulk's r²SCAN+rVV10 lattice constants. Its lowest two layers are held, as is the underside's ending of H. The top's reconstruction and cover were chosen, and weren't tested against others. For this record DFT relaxed all but the 64 held atoms of the slab's 144 (Si₁₁₂H₃₂), in a periodic cell of 15.37 by 15.37 Å at 90° (2.36 nm²) that is 27.5 Å high.", "dft": "Plane-wave PAW DFT in our DFT code, with a cutoff of 510 eV (around which the plane waves fade out), the single k-point (0.25, 0.25), Gaussian smearing of 0.02 eV and a dipole correction. Each gas is one molecule in a box, at the same cutoff. Structures were converged on r²SCAN+rVV10's own forces, to 0.03 eV/Å unless a doubt says otherwise, by our optimiser, in which a learned potential only chooses the next point. Each energy is then a single point with a search for lower electronic states, magnetic ones included. The values in HSE06-D3(BJ), rev-vdW-DF2 and RPBE are such single points on r²SCAN+rVV10's structures, and not those methods' own minima or saddles. RPBE has no dispersion term, so can put a state that dispersion binds, as it does a large adsorbed molecule, far too high.", "search": "Paths were searched with the potential PET-MAD (PET-MAD-S 1.6, learned from r²SCAN without spin), with D3(BJ) added. From 10 choices of reacting atoms it relaxed 144 poses with the bonds half made, tried to climb from 21 of them to saddles, and drove the bonds from 10 other starts, and found 12 paths, repeats included. The choices were of these sorts: the two halves go to the two atoms of one dimer; the two halves go to neighbouring atoms of two dimers in one row; the two halves go to facing atoms of two dimer rows; the two halves go to opposite ends of two neighbouring dimers. One of the lowest paths was then tried in DFT. A lower path, or another reaction altogether, may exist. Any barrier between the gas and the path's start wasn't searched for in DFT."}, "known_errors": ["This sort of step missed our check against measurements. Against 3 measured activation energies of hydrides' and HCl's sticking on Si(001) and Ge(001), with zero-point terms added and the lowest of our mechanisms for each, r²SCAN+rVV10 was off by 0.33 eV on average (98% of their mean size), and too low in each. On the same structures the error was 0.26 eV (77%) in HSE06-D3(BJ), 0.21 eV (62%) in rev-vdW-DF2, 0.19 eV (57%) in RPBE. An apparent activation energy of sticking is only a rough measure of the saddle's energy from the gas.", "In 94 random steps of this kind, a second search with two to four times the tries found a path more than 0.1 eV lower, or one with no barrier, in 6, where barriers averaged 1.0 eV. Six slower ones hadn't ended, and neither search can find a mechanism that wasn't among its routes.", "On our structures, mostly of non-metals, VASP's single points repeated 133 of r²SCAN+rVV10's barriers to 0.008 eV on average (1% of their mean size), and 159 reaction energies to 0.012 eV (1%). A finer k-mesh moved such values by under 0.01 eV on average (under 1%), and by 0.17 eV at most.", "Energies are electronic ones, extrapolated to no smearing, with no zero-point, thermal or entropy terms and no spin–orbit coupling. They hold for this slab and coverage, and the slab's size wasn't varied for this case."], "doubts": ["Some of these results are doubtful; see the notes after them."], "reacting_bonds": {"site_and_mechanism": "the two halves go to facing atoms of two dimer rows", "bonds_to_form": ["Ga145–Si11", "C146–Si10"], "bonds_to_break": ["Ga145–C146"]}, "outcome": "No barrier was found along this path. DFT followed it downhill to the reacted state. It starts 0.36 eV below the reactants apart, with the gas's nearest atom 3.5 Å from one of the surface's. The gas can also stay whole, as the adsorbed complex, and the barrier from that is unknown.", "values": [{"quantity": "barrier from the path's start to its end", "definition": "No saddle was found, in r²SCAN+rVV10. The other methods didn't test that.", "eV": {"r²SCAN+rVV10": 0.0}}, {"quantity": "adsorption energy", "definition": "The energy of the adsorbed complex less that of the reactants apart. It's negative where the gas binds, before it reacts. Only places near the reacting sites were searched.", "eV": {"r²SCAN+rVV10": -1.19, "HSE06-D3(BJ)": -1.33, "rev-vdW-DF2": -1.14, "RPBE": 0.08}, "agreement": "The slab's 3 methods with dispersion agree on the sign, and span 0.19 eV, or 16% of r²SCAN+rVV10's value. RPBE, without dispersion, has the opposite sign to r²SCAN+rVV10."}, {"quantity": "reaction energy", "definition": "The energy of the path's end less that of the reactants apart. It's negative where the step releases energy. The product is the minimum in which this path ends, relaxed again from a start with unpaired spins, and may not be the lowest.", "eV": {"r²SCAN+rVV10": -2.92, "HSE06-D3(BJ)": -2.99, "rev-vdW-DF2": -2.48, "RPBE": -1.48}, "agreement": "The slab's 3 methods with dispersion agree on the sign, and span 0.51 eV, or 17% of r²SCAN+rVV10's value. RPBE, without dispersion, has the same sign as r²SCAN+rVV10."}, {"quantity": "reaction energy to the lowest product found", "definition": "The same equation's energy, to the lowest product of a separate search over sites and conformers, which a learned potential proposed and DFT relaxed. No path to that product was calculated. This case's series take this value. Its route or site, before it relaxed: the two halves go to the two atoms of one dimer. In it Si11 is bonded to C146, Si23, Si27 and Si12; Si12 is bonded to Si24, Si11, Si28 and Ga145; Ga145 is bonded to C160, C153, Si12 and Si8; C146 is bonded to H151, H152, C147 and Si11.", "eV": {"r²SCAN+rVV10": -3.28, "HSE06-D3(BJ)": -3.35, "rev-vdW-DF2": -3.02, "RPBE": -1.75}, "agreement": "The slab's 3 methods with dispersion agree on the sign, and span 0.33 eV, or 10% of r²SCAN+rVV10's value. RPBE, without dispersion, has the same sign as r²SCAN+rVV10."}], "notes": ["HSE06-D3(BJ)'s values are less sure, since the program warned of the surface before the step, the path's end and the adsorbed complex (dispersion reference change)."], "states": {"about": "All of these are r²SCAN+rVV10's, unless a key names another method. An atom's number is its place in the cell, and a bonded neighbour is any atom within about 1.3 times the sum of the covalent radii, which at a saddle can be a mere contact. Energies count from the surface before the step, with any arriving gas far away. Stiff vibrations are the harmonic ones above 1300 cm⁻¹, of the atoms around the reacting bonds alone. Bader's charges are left out where their basins were doubtful, and on a slab with covalent bonds between like atoms, where their signs can mislead. Löwdin's are on another scale, and are too positive by the electrons that their orbitals miss, as their mean shows. Atoms' moments are Hirshfeld's. A slab's gap and edges are those of the whole thin slab at its k-points, surface states and underside included, so they aren't the material's own. Those points omit Γ, so they can overstate even the slab's gap, and serve only to compare states. Where a molecule has no bound empty level, its LUMO is a state of its box. The dipole is the whole cell's, and is positive where its positive end is on top.", "in_order": [{"state": "the surface before the step", "is": "a minimum", "bonded_neighbours_Å": {"Si10": "Si22 2.33, Si26 2.33, Si9 2.34", "Si11": "Si12 2.34, Si23 2.39, Si27 2.39"}, "loewdin_charges_e": {"Si10": 0.24, "Si11": -0.12, "mean of all atoms": 0.04}, "gap_eV": {"r²SCAN+rVV10": 0.58, "HSE06-D3(BJ)": 0.96}, "band_edges_from_the_vacuum_eV": {"r²SCAN+rVV10": {"highest_filled": -5.34, "lowest_empty": -4.76}, "HSE06-D3(BJ)": {"highest_filled": -5.51, "lowest_empty": -4.55}}, "dipole_e_Å": -0.33}, {"state": "the arriving gas", "is": "a molecule of GaC₆H₁₅", "lengths_Å": {"Ga145–C146": 1.97}, "stiff_vibrations_per_cm": [1448, 3007, 3053], "bonded_neighbours_Å": {"Ga145": "C153 1.97, C146 1.97, C160 1.97", "C146": "H151 1.09, H152 1.10, C147 1.53, Ga145 1.97"}, "loewdin_charges_e": {"Ga145": 0.89, "C146": -0.57, "mean of all atoms": 0.03}, "homo_lumo_gap_eV": {"r²SCAN+rVV10": 4.66, "HSE06-D3(BJ)": 5.38}}, {"state": "the adsorbed complex", "is": "a minimum off the path, the lowest that was found with the gas whole, which may lie at another site", "energy_eV": -1.19, "lengths_Å": {"Ga145–C146": 1.99, "Ga145–Si11": 2.57, "H164–Si15": 2.53}, "stiff_vibrations_per_cm": [1453, 3013, 3054], "bonded_neighbours_Å": {"Si11": "Si12 2.35, Si23 2.38, Si27 2.38, Ga145 2.57", "Si15": "Si27 2.33, Si31 2.33, Si16 2.35", "Ga145": "C146 1.99, C153 2.01, C160 2.01, Si11 2.57", "C146": "H151 1.09, H152 1.09, C147 1.53, Ga145 1.99", "H164": "C161 1.11"}, "loewdin_charges_e": {"Si11": -0.02, "Si15": 0.26, "Ga145": 0.56, "C146": -0.54, "H164": 0.14, "mean of all atoms": 0.04}, "gap_eV": {"r²SCAN+rVV10": 0.6, "HSE06-D3(BJ)": 0.98}, "dipole_e_Å": -0.45}, {"state": "the path's start", "is": "no minimum, but the point from which DFT's free relaxation began, as the potential's search placed it", "energy_eV": -0.36, "lengths_Å": {"Ga145–Si11": 4.04, "C146–Si10": 4.03, "Ga145–C146": 1.99}}, {"state": "the path's end", "is": "a minimum", "energy_eV": -2.92, "lengths_Å": {"Ga145–Si11": 2.43, "C146–Si10": 1.9, "Ga145–C146": 3.33}, "stiff_vibrations_per_cm": [1416, 2901, 3038], "bonded_neighbours_Å": {"Si10": "C146 1.90, Si22 2.36, Si26 2.36, Si9 2.41", "Si11": "Si23 2.37, Si27 2.37, Si12 2.40, Ga145 2.43", "Ga145": "C160 1.97, C153 1.97, Si11 2.43", "C146": "H152 1.09, H151 1.10, C147 1.53, Si10 1.90"}, "loewdin_charges_e": {"Si10": 0.34, "Si11": -0.04, "Ga145": 0.63, "C146": -0.48, "mean of all atoms": 0.04}, "moments_muB": {"cell": 0.0, "Si12": -0.57, "Si9": 0.56}, "gap_eV": {"r²SCAN+rVV10": 0.57, "HSE06-D3(BJ)": 0.89}, "dipole_e_Å": 0.21}]}, "structures": {"about": "Positions in Å of the reacting groups and the atoms that hold them, with the vacuum along +z. The slab is periodic in its plane, so two bonded atoms may be printed a cell apart. The minima and saddles are r²SCAN+rVV10's.", "the path's start": "Si9 0.64 7.69 15.28; Si10 2.88 7.69 14.59; Si11 8.30 7.69 15.31; Si12 10.53 7.69 14.56; Si22 3.74 5.66 13.81; Si23 7.79 5.88 13.83; Si26 3.74 9.71 13.81; Si27 7.79 9.50 13.82; Ga145 6.69 7.78 19.01; C146 4.97 7.84 18.03; C147 3.85 7.78 19.08; H148 2.85 7.81 18.63; H149 3.90 6.87 19.69; H150 3.90 8.63 19.77; H151 4.89 8.77 17.45; H152 4.88 7.00 17.33; C153 7.39 9.46 19.80; C154 8.90 9.66 19.76; H155 9.43 8.84 20.24; H156 9.27 9.72 18.73; H157 9.20 10.59 20.26; H158 6.87 10.31 19.35; H159 7.06 9.43 20.85; C160 7.39 6.03 19.60; C161 8.34 6.06 20.80; H162 8.57 5.05 21.17; H163 9.28 6.54 20.55; H164 7.91 6.61 21.64; H165 6.50 5.42 19.83; H166 7.86 5.53 18.75", "the path's end": "Si9 0.85 7.68 14.95; Si10 3.26 7.68 14.98; Si11 8.41 7.68 15.06; Si12 10.81 7.68 14.91; Si22 3.74 5.71 13.77; Si23 7.80 5.81 13.74; Si26 3.73 9.66 13.79; Si27 7.79 9.56 13.76; Ga145 7.35 7.56 17.24; C146 4.07 7.63 16.70; C147 3.42 8.48 17.80; H148 2.41 8.13 18.00; H149 3.99 8.41 18.73; H150 3.37 9.53 17.51; H151 5.09 7.99 16.50; H152 4.15 6.59 17.01; C153 7.17 9.27 18.20; C154 8.53 9.93 18.45; H155 9.16 9.32 19.10; H156 9.08 10.08 17.52; H157 8.42 10.91 18.92; H158 6.53 9.93 17.60; H159 6.64 9.11 19.15; C160 6.97 5.74 17.89; C161 8.25 5.08 18.42; H162 8.06 4.05 18.74; H163 9.04 5.04 17.67; H164 8.65 5.61 19.29; H165 6.21 5.79 18.67; H166 6.55 5.16 17.07"}, "notes_on_the_results": {"doubts": ["A further relaxation, which began with an unpaired electron on each lone dangling bond, lowered the path's end by 0.25 eV in r²SCAN+rVV10, and the values use that form. The way to it wasn't calculated, and any other state with two such bonds may be too high by about as much.", "The program warned of the lowest product in HSE06-D3(BJ) (dispersion reference change)."]}, "run_times": ["relaxations with the learned potential PET-MAD and D3(BJ) (144 atoms): 34 s on 8 vCPUs (AMD EPYC).", "r²SCAN+rVV10 relaxation in our DFT code, with the learned potential PET-MAD choosing the steps, 13 runs (144 to 168 atoms): 44 to 597 s each on 16 vCPUs (AMD EPYC, AMD EPYC 9755, Intel Xeon).", "r²SCAN+rVV10 single point in our DFT code, with a search for lower electronic states, 14 runs (144 to 166 atoms): 110 to 654 s each on 16 vCPUs (AMD EPYC, AMD EPYC 9755, Intel Xeon).", "search for the step's paths with the learned potential PET-MAD and D3(BJ) (166 atoms): 4,402 s on 16 vCPUs (AMD EPYC).", "r²SCAN+rVV10 relaxation of a molecule in our DFT code, with the learned potential PET-MAD choosing the steps (22 atoms): 70 s on 8 vCPUs (AMD EPYC).", "r²SCAN+rVV10 single point of a molecule in our DFT code, with a search for lower electronic states (22 atoms): 33 s on 8 vCPUs (AMD EPYC).", "r²SCAN+rVV10 search for saddles and their ends in our DFT code, with the learned potential PET-MAD choosing the steps (166 atoms): 724 s on 16 vCPUs (Intel Xeon).", "rev-vdW-DF2 single point of a molecule in our DFT code, with a search for lower electronic states (22 atoms): 21 s on 8 vCPUs (AMD EPYC).", "RPBE single point of a molecule in our DFT code, with a search for lower electronic states (22 atoms): 14 s on 8 vCPUs (AMD EPYC).", "HSE06-D3(BJ) single point of a molecule in our DFT code, with a search for lower electronic states (22 atoms): 16 s on one H200.", "rev-vdW-DF2 single point in our DFT code, with a search for lower electronic states, 2 runs (144 to 166 atoms): 59 to 104 s each on 16 vCPUs (AMD EPYC).", "RPBE single point in our DFT code, with a search for lower electronic states, 2 runs (144 to 166 atoms): 51 to 226 s each on 16 vCPUs (AMD EPYC, Intel Xeon).", "HSE06-D3(BJ) single point in our DFT code, with a search for lower electronic states (144 atoms): 22 s on one H200.", "rev-vdW-DF2 single points on 2 structures in our DFT code, with a search for lower electronic states (166 atoms): 439 s on 16 vCPUs (Intel Xeon).", "RPBE single points on 2 structures in our DFT code, with a search for lower electronic states (166 atoms): 211 s on 16 vCPUs (AMD EPYC).", "HSE06-D3(BJ) single points on 2 structures in our DFT code, with a search for lower electronic states (166 atoms): 1,293 s on 16 vCPUs (AMD EPYC).", "r²SCAN+rVV10 force constants by finite differences in our DFT code, 3 runs (144 to 166 atoms): 567 to 4,460 s each on 16 vCPUs (AMD EPYC, Intel Xeon).", "r²SCAN+rVV10 force constants by finite differences in our DFT code (22 atoms): 236 s on 8 vCPUs (AMD EPYC).", "search for the lowest product with the learned potential PET-MAD and D3(BJ) (166 atoms): 672 s on 16 vCPUs (AMD EPYC).", "HSE06-D3(BJ) single point in our DFT code, with a search for lower electronic states (166 atoms): 2,755 s on 16 vCPUs (Intel Xeon)."]}